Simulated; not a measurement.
{"material": "ScGa on 6H-SiC(000-1)", "family": "contacts to silicon carbide", "design": {"semiconductor": "6H-SiC", "face": "(000-1)", "contact": "ScGa"}, "name": "ScGa on 6H-SiC(000-1)", "semiconductor": "6H-SiC", "semiconductor_face": "(000-1)", "contact": "ScGa", "contact_structure": "relaxed from COD 2310243", "contact_space_group": "Cmcm", "spin": "none, so any magnetic order is left out", "terminating_element": null, "segregated_element": null, "method": "Periodic cells of alternating semiconductor and contact, each with two interfaces and its own orientation of the contact, which takes the strain. The learned potential PET-MAD chose each cell's endings and arrangement. Our DFT code then relaxed all but the semiconductor's middle in r²SCAN (PAW, 480 eV). A barrier joins r²SCAN's Fermi level to the bulk's HSE06 band edges through the electrostatic potential in that middle, with spin–orbit coupling in the valence edge. It is the named face's, and the interface energy is the mean of that face's and the opposite one's. The interface energy is against the bulk semiconductor and the strained contact, whose strain energy is the learned potential's, at the chemical potentials given, which are in the middle of any range that is left free, and against the pure element for any added atoms. That with no reservoir has each cell at the potentials that favour it least, of those that the two crystals allow. A relaxation has settled once its forces are under 0.12 eV/Å and the next step promises under 0.03 eV, or once they are under 0.35 eV/Å and two steps have gained under 0.03 eV.", "check_against_measurements": {"summary": "This method failed its comparison with measurements on such contacts. Against 8 published barriers of cleanly laid or reacted contacts on bare 6H-SiC, it was 0.39 eV off (root mean square), and 0.18 eV too high on average. Seven more, on oxygen-covered 3C-SiC, were 0.71 eV too low. Over all 15, the difference between two contacts was 0.51 eV off, which is worse than the 0.41 eV of predicting none, and had the right sign in only 12 of 23 pairs that differ by 0.2 eV or more. Most compounds, and interface energies, are unchecked. The calculated gaps are 0.11 to 0.14 eV under the measured ones in Hara's thesis (Kyoto University). So these values are this method's, and aren't known to be a real contact's.", "properties": {}}, "notes": ["on this polar face the barrier is rough, as the potential's slope in the semiconductor's middle is followed in a straight line to the face", "every interface is clean and at 0 K; the search lets the outer 3 to 4 Å of each crystal mix, which for a reactive metal can take up most or all of the contact, as that may be only 11 Å thick", "the search is short and can miss the lowest arrangement, and the barriers have no image lowering or band bending", "the k-mesh is shifted to leave out the zone's centre, so states at a band's very edge aren't sampled; a negative barrier means that the Fermi level lies in the band, and its size is rough", "VASP supplied the band edges' small steps from the k-mesh to the true extrema, and the spin–orbit shift", "the search could add or remove outer atoms, so the element that meets the contact needn't be the one that usually ends this face"], "electron_barrier_eV": 1.0, "hole_barrier_eV": 1.91, "hse06_band_gap_eV": 2.91, "interface_energy_J_per_m2": 1.34, "interface_energy_with_no_reservoir_J_per_m2": 1.68, "values_are": "means over the cells", "cells_without_a_result": 0, "barrier_standard_error_eV": 0.14, "barrier_standard_error_is": "from the 0.27 eV by which such a contact's cells usually scatter", "chemical_potentials_against_the_elements_eV": {"Si": -0.36, "C": -0.36, "Sc": -0.7, "Ga": -0.7}, "cells": [{"contact_face": "(001)", "contact_strains_percent": [2.8, -3.1], "area_angstrom2": 41.0, "formula": "C45Ga16Sc18Si46", "electron_barrier_eV": 0.83, "hole_barrier_eV": 2.08, "interface_energy_J_per_m2": 1.28, "rough_electron_barrier_at_the_opposite_face_eV": 1.35, "k_mesh": [6, 4, 1], "largest_force_eV_per_angstrom": 0.056, "relaxation_settled": true, "thickest_mixed_layer_angstrom": 0.0, "contact_atoms": 34, "contact_atoms_over_3.6_angstrom_from_the_semiconductors": 24, "structure_from_the_learned_potential": {"lattice_angstrom": [[4.615, 2.664, 0.0], [-6.153, 5.329, 0.0], [1.146, -0.506, 39.462]], "species": ["Sc", "Sc", "Ga", "Ga", "Sc", "Ga", "Ga", "Sc", "Si", "Si", "Si", "Si", "Si", "Si", "C", "C", "C", "C", "C", "Si", "Si", "Si", "Si", "Si", "C", "C", "C", "C", "C", "Si", "Si", "Si", "Si", "Si", "C", "C", "C", "C", "C", "Si", "Si", "Si", "Si", "Si", "C", "C", "C", "C", "C", "Si", "Si", "Si", "Si", "Si", "C", "C", "C", "C", "C", "Si", "Si", "Si", "Si", "Si", "C", "C", "C", "C", "C", "Si", "Si", "Si", "Si", "Si", "C", "C", "C", "C", "C", "Si", "Si", "Si", "Si", "Si", "C", "C", "C", "C", "C", "Si", "Si", "Si", "Si", "Si", "C", "C", "C", "C", "C", "Sc", "Sc", "Sc", "Sc", "Ga", "Ga", "Ga", "Ga", "Sc", "Sc", "Sc", "Sc", "Ga", "Ga", "Ga", "Ga", "Sc", "Sc", "Sc", "Sc", "Ga", "Ga", "Ga", "Ga", "Sc", "Sc"], "cartesian_positions_angstrom": [[-1.46, 4.142, -15.118], [1.521, 1.535, -15.085], [1.498, 4.515, -15.049], [-1.702, 7.28, -14.896], [0.34, 6.222, -13.139], [-3.023, 6.242, -12.876], [0.623, 3.126, -12.84], [3.286, 3.8, -12.847], [-1.606, 4.167, -12.534], [-3.038, 7.056, -10.447], [1.488, 4.443, -10.436], [-4.622, 4.432, -10.436], [0.046, 1.837, -10.424], [-1.549, 4.428, -10.277], [3.088, 3.559, -9.902], [-4.606, 6.226, -9.798], [-3.105, 3.537, -9.725], [-1.534, 6.217, -9.721], [0.007, 3.558, -9.696], [3.082, 3.56, -7.92], [1.547, 0.893, -7.894], [-1.54, 6.222, -7.85], [-3.095, 3.544, -7.85], [0.006, 3.555, -7.833], [-0.001, 0.015, -7.272], [-1.541, 2.654, -7.257], [1.556, 2.667, -7.264], [-3.083, 5.327, -7.247], [-0.009, 5.329, -7.22], [-3.078, 5.329, -5.351], [-1.538, 2.659, -5.353], [-0.002, 5.33, -5.337], [0.0, 0.008, -5.362], [1.55, 2.665, -5.357], [1.538, 0.89, -4.724], [-3.074, 3.552, -4.719], [-1.541, 6.224, -4.722], [3.08, 3.553, -4.72], [0.003, 3.547, -4.724], [1.538, 0.888, -2.831], [-3.077, 3.553, -2.831], [-1.538, 6.217, -2.831], [3.077, 3.553, -2.831], [0.0, 3.553, -2.831], [0.0, 1.776, -2.204], [-4.615, 4.441, -2.204], [-3.077, 7.105, -2.204], [1.538, 4.441, -2.204], [-1.538, 4.441, -2.204], [0.0, 1.776, -0.317], [-4.615, 4.441, -0.317], [-3.077, 7.105, -0.317], [1.538, 4.441, -0.317], [-1.538, 4.441, -0.317], [-3.077, 5.329, 0.307], [-1.538, 2.664, 0.307], [0.0, 5.329, 0.307], [0.0, 0.0, 0.307], [1.538, 2.664, 0.307], [-3.077, 5.329, 2.2], [-1.538, 2.664, 2.2], [0.0, 5.329, 2.2], [0.0, 0.0, 2.2], [1.538, 2.664, 2.2], [0.0, 1.776, 2.831], [-4.615, 4.441, 2.831], [-3.077, 7.105, 2.831], [1.538, 4.441, 2.831], [-1.538, 4.441, 2.831], [0.001, 1.776, 4.714], [-4.616, 4.439, 4.718], [-3.077, 7.101, 4.716], [1.54, 4.438, 4.714], [-1.54, 4.44, 4.716], [1.535, 0.886, 5.35], [-3.077, 3.548, 5.349], [-1.539, 6.216, 5.352], [3.08, 3.548, 5.344], [0.001, 3.554, 5.344], [3.086, 3.544, 7.219], [0.005, 3.556, 7.221], [-3.078, 3.546, 7.228], [1.533, 0.887, 7.232], [-1.545, 6.214, 7.234], [-1.524, 2.652, 7.837], [-3.085, 5.322, 7.85], [1.544, 2.675, 7.846], [-0.007, 5.327, 7.863], [-1.54, 7.989, 7.88], [-1.523, 2.652, 9.709], [1.562, 2.67, 9.729], [-3.138, 5.315, 9.735], [-0.001, 5.365, 9.755], [-1.522, 7.949, 9.782], [-3.048, 3.521, 10.37], [1.534, 0.92, 10.401], [-1.582, 6.193, 10.427], [0.007, 3.563, 10.426], [3.084, 3.536, 10.467], [-1.656, 4.475, 11.925], [0.042, 1.704, 11.972], [1.494, 4.478, 12.059], [-3.089, 6.966, 12.274], [-4.699, 4.532, 12.998], [-0.469, 3.431, 14.065], [1.85, 2.829, 14.514], [-1.558, 5.686, 14.603], [-3.088, 3.22, 14.927], [-0.061, 0.64, 14.969], [-0.324, 3.697, 16.814], [-3.397, 6.388, 16.736], [2.566, 4.042, 16.753], [-0.481, 6.732, 16.697], [1.551, 2.767, 18.682], [-1.535, 5.459, 18.665], [-0.119, 0.491, 18.641], [-3.212, 3.167, 18.631], [-0.336, 3.721, 20.605], [-3.403, 6.357, 20.584], [2.606, 4.093, 20.577], [-0.472, 6.728, 20.589], [1.586, 2.787, 22.478], [-1.524, 5.489, 22.555], [-0.108, 0.498, 22.488], [-3.232, 3.182, 22.588]]}, "structure_relaxed_in_r2scan": {"lattice_angstrom": [[4.615, 2.664, 0.0], [-6.153, 5.329, 0.0], [1.16, -0.489, 39.44]], "species": ["Sc", "Sc", "Ga", "Ga", "Sc", "Ga", "Ga", "Sc", "Si", "Si", "Si", "Si", "Si", "Si", "C", "C", "C", "C", "C", "Si", "Si", "Si", "Si", "Si", "C", "C", "C", "C", "C", "Si", "Si", "Si", "Si", "Si", "C", "C", "C", "C", "C", "Si", "Si", "Si", "Si", "Si", "C", "C", "C", "C", "C", "Si", "Si", "Si", "Si", "Si", "C", "C", "C", "C", "C", "Si", "Si", "Si", "Si", "Si", "C", "C", "C", "C", "C", "Si", "Si", "Si", "Si", "Si", "C", "C", "C", "C", "C", "Si", "Si", "Si", "Si", "Si", "C", "C", "C", "C", "C", "Si", "Si", "Si", "Si", "Si", "C", "C", "C", "C", "C", "Sc", "Sc", "Sc", "Sc", "Ga", "Ga", "Ga", "Ga", "Sc", "Sc", "Sc", "Sc", "Ga", "Ga", "Ga", "Ga", "Sc", "Sc", "Sc", "Sc", "Ga", "Ga", "Ga", "Ga", "Sc", "Sc"], "cartesian_positions_angstrom": [[-1.502, 4.139, -15.1], [1.494, 1.511, -15.094], [1.499, 4.497, -15.022], [-1.708, 7.242, -14.896], [0.276, 6.163, -13.094], [-3.01, 6.174, -12.895], [0.566, 3.052, -12.866], [3.242, 3.749, -12.768], [-1.666, 4.069, -12.522], [-3.044, 7.046, -10.445], [1.488, 4.465, -10.427], [-4.622, 4.423, -10.463], [0.048, 1.844, -10.408], [-1.551, 4.423, -10.261], [3.088, 3.556, -9.898], [-4.608, 6.223, -9.796], [-3.096, 3.543, -9.696], [-1.537, 6.21, -9.717], [0.009, 3.566, -9.69], [3.084, 3.559, -7.917], [1.547, 0.89, -7.898], [-1.539, 6.221, -7.852], [-3.093, 3.547, -7.838], [0.008, 3.559, -7.831], [0.0, 0.014, -7.265], [-1.538, 2.655, -7.246], [1.557, 2.667, -7.258], [-3.082, 5.331, -7.235], [-0.008, 5.33, -7.208], [-3.08, 5.331, -5.348], [-1.538, 2.658, -5.35], [-0.004, 5.33, -5.334], [-0.001, 0.008, -5.36], [1.55, 2.665, -5.358], [1.536, 0.89, -4.719], [-3.075, 3.553, -4.714], [-1.542, 6.224, -4.716], [3.079, 3.553, -4.716], [0.004, 3.548, -4.719], [1.538, 0.888, -2.831], [-3.077, 3.553, -2.831], [-1.538, 6.217, -2.831], [3.077, 3.553, -2.831], [0.0, 3.553, -2.831], [0.0, 1.776, -2.204], [-4.615, 4.441, -2.204], [-3.077, 7.105, -2.204], [1.538, 4.441, -2.204], [-1.538, 4.441, -2.204], [0.0, 1.776, -0.317], [-4.615, 4.441, -0.317], [-3.077, 7.105, -0.317], [1.538, 4.441, -0.317], [-1.538, 4.441, -0.317], [-3.077, 5.329, 0.307], [-1.538, 2.664, 0.307], [0.0, 5.329, 0.307], [0.0, 0.0, 0.307], [1.538, 2.664, 0.307], [-3.077, 5.329, 2.2], [-1.538, 2.664, 2.2], [0.0, 5.329, 2.2], [0.0, 0.0, 2.2], [1.538, 2.664, 2.2], [0.0, 1.776, 2.831], [-4.615, 4.441, 2.831], [-3.077, 7.105, 2.831], [1.538, 4.441, 2.831], [-1.538, 4.441, 2.831], [0.001, 1.777, 4.715], [-4.615, 4.441, 4.718], [-3.077, 7.104, 4.716], [1.541, 4.44, 4.715], [-1.537, 4.442, 4.717], [1.536, 0.889, 5.35], [-3.075, 3.55, 5.347], [-1.539, 6.218, 5.349], [3.08, 3.55, 5.343], [0.003, 3.555, 5.344], [3.084, 3.547, 7.226], [0.008, 3.556, 7.228], [-3.076, 3.548, 7.232], [1.533, 0.892, 7.239], [-1.542, 6.218, 7.235], [-1.523, 2.655, 7.842], [-3.081, 5.324, 7.845], [1.544, 2.678, 7.86], [-0.006, 5.329, 7.861], [-1.54, 7.991, 7.877], [-1.528, 2.651, 9.721], [1.564, 2.671, 9.757], [-3.13, 5.319, 9.728], [-0.002, 5.36, 9.753], [-1.524, 7.961, 9.784], [-3.056, 3.525, 10.355], [1.538, 0.91, 10.384], [-1.579, 6.197, 10.419], [-0.004, 3.568, 10.419], [3.089, 3.545, 10.458], [-1.652, 4.473, 11.896], [0.061, 1.741, 11.98], [1.513, 4.468, 12.084], [-3.12, 6.975, 12.264], [-4.657, 4.582, 13.078], [-0.485, 3.468, 14.08], [1.815, 2.798, 14.521], [-1.612, 5.728, 14.572], [-3.084, 3.224, 14.98], [-0.099, 0.653, 14.978], [-0.328, 3.685, 16.818], [-3.429, 6.378, 16.732], [2.579, 4.042, 16.788], [-0.489, 6.723, 16.699], [1.538, 2.768, 18.697], [-1.557, 5.458, 18.662], [-0.107, 0.491, 18.65], [-3.21, 3.171, 18.642], [-0.362, 3.707, 20.605], [-3.427, 6.342, 20.592], [2.605, 4.077, 20.583], [-0.476, 6.714, 20.591], [1.576, 2.811, 22.486], [-1.534, 5.485, 22.542], [-0.101, 0.494, 22.492], [-3.232, 3.158, 22.579]]}}, {"contact_face": "(001)", "contact_strains_percent": [4.8, 1.4], "area_angstrom2": 65.6, "formula": "C72Ga20Sc24Si75", "electron_barrier_eV": 1.05, "hole_barrier_eV": 1.86, "interface_energy_J_per_m2": 1.32, "rough_electron_barrier_at_the_opposite_face_eV": 1.03, "k_mesh": [4, 4, 1], "largest_force_eV_per_angstrom": 0.053, "relaxation_settled": true, "thickest_mixed_layer_angstrom": 1.4, "contact_atoms": 44, "contact_atoms_over_3.6_angstrom_from_the_semiconductors": 23, "structure_from_the_learned_potential": {"lattice_angstrom": [[6.153, 5.329, 0.0], [-6.153, 5.329, 0.0], [0.055, 2.062, 37.239]], "species": ["Sc", "Sc", "Ga", "Ga", "Sc", "Ga", "Si", "Sc", "Sc", "Ga", "Sc", "Si", "Ga", "Si", "Si", "Si", "Si", "Si", "Si", "Si", "Si", "C", "C", "C", "C", "C", "C", "C", "C", "Si", "Si", "Si", "Si", "Si", "Si", "Si", "Si", "C", "C", "C", "C", "C", "C", "C", "C", "Si", "Si", "Si", "Si", "Si", "Si", "Si", "Si", "C", "C", "C", "C", "C", "C", "C", "C", "Si", "Si", "Si", "Si", "Si", "Si", "Si", "Si", "C", "C", "C", "C", "C", "C", "C", "C", "Si", "Si", "Si", "Si", "Si", "Si", "Si", "Si", "C", "C", "C", "C", "C", "C", "C", "C", "Si", "Si", "Si", "Si", "Si", "Si", "Si", "Si", "C", "C", "C", "C", "C", "C", "C", "C", "Si", "Si", "Si", "Si", "Si", "Si", "Si", "Si", "C", "C", "C", "C", "C", "C", "C", "C", "Si", "Si", "Si", "Si", "Si", "Si", "Si", "Si", "C", "C", "C", "C", "C", "C", "C", "C", "Si", "Si", "Si", "Si", "Si", "Si", "Si", "Si", "C", "C", "C", "C", "C", "C", "C", "C", "Sc", "Sc", "Sc", "Sc", "Sc", "Sc", "Ga", "Si", "Ga", "Ga", "Ga", "Ga", "Ga", "Sc", "Sc", "Sc", "Ga", "Ga", "Ga", "Sc", "Sc", "Sc", "Ga", "Ga", "Ga", "Sc", "Sc", "Sc", "Ga", "Ga", "Ga", "Sc", "Sc", "Sc"], "cartesian_positions_angstrom": [[0.076, 0.854, -14.948], [-1.907, 6.156, -14.711], [-4.092, 3.849, -14.711], [4.274, 3.828, -14.693], [2.081, 6.154, -14.661], [0.073, 3.818, -14.595], [4.137, 5.554, -12.819], [-2.274, 3.188, -12.762], [2.393, 3.296, -12.734], [-3.917, 5.655, -12.737], [0.096, 8.868, -12.678], [0.02, 1.533, -12.493], [0.016, 5.285, -12.464], [4.554, 4.511, -10.452], [-0.0, 7.054, -10.455], [-4.546, 4.496, -10.441], [-3.112, 7.05, -10.406], [3.105, 7.078, -10.411], [1.44, 4.477, -10.391], [-1.446, 4.467, -10.38], [-0.002, 1.772, -10.226], [-0.003, 8.899, -9.95], [3.036, 3.555, -9.883], [-3.033, 3.558, -9.832], [-1.544, 6.236, -9.762], [1.545, 6.24, -9.759], [4.601, 6.21, -9.686], [-4.61, 6.205, -9.673], [0.003, 3.546, -9.654], [0.0, 8.895, -7.944], [3.056, 3.554, -7.909], [-3.054, 3.554, -7.892], [-1.536, 6.225, -7.871], [1.536, 6.226, -7.872], [4.604, 6.208, -7.825], [-4.604, 6.208, -7.817], [0.0, 3.557, -7.803], [-1.538, 8.014, -7.303], [1.537, 8.013, -7.297], [3.061, 5.318, -7.254], [-0.001, 10.644, -7.25], [-3.06, 5.321, -7.246], [0.0, 5.346, -7.24], [1.549, 2.663, -7.231], [-1.544, 2.66, -7.225], [-3.069, 5.325, -5.346], [-1.536, 8.003, -5.369], [-1.543, 2.665, -5.335], [0.001, 5.34, -5.344], [1.537, 8.001, -5.367], [0.0, -0.01, -5.348], [1.546, 2.666, -5.337], [3.072, 5.323, -5.35], [-4.615, 6.213, -4.724], [3.082, 3.552, -4.72], [-3.081, 3.552, -4.719], [-1.539, 6.227, -4.727], [0.001, 8.878, -4.727], [4.615, 6.212, -4.724], [0.002, 3.556, -4.72], [1.541, 6.224, -4.728], [-4.615, 6.217, -2.831], [3.077, 3.553, -2.831], [-3.077, 3.553, -2.831], [-1.538, 6.217, -2.831], [0.0, 8.882, -2.831], [4.615, 6.217, -2.831], [0.0, 3.553, -2.831], [1.538, 6.217, -2.831], [0.0, 1.776, -2.204], [1.538, 4.441, -2.204], [-4.615, 4.441, -2.204], [-3.077, 7.105, -2.204], [4.615, 4.441, -2.204], [3.077, 7.105, -2.204], [-1.538, 4.441, -2.204], [0.0, 7.105, -2.204], [0.0, 1.776, -0.317], [1.538, 4.441, -0.317], [-4.615, 4.441, -0.317], [-3.077, 7.105, -0.317], [4.615, 4.441, -0.317], [3.077, 7.105, -0.317], [-1.538, 4.441, -0.317], [0.0, 7.105, -0.317], [-3.077, 5.329, 0.307], [-1.538, 7.993, 0.307], [-1.538, 2.664, 0.307], [0.0, 5.329, 0.307], [1.538, 7.993, 0.307], [0.0, 0.0, 0.307], [1.538, 2.664, 0.307], [3.077, 5.329, 0.307], [-3.077, 5.329, 2.2], [-1.538, 7.993, 2.2], [-1.538, 2.664, 2.2], [0.0, 5.329, 2.2], [1.538, 7.993, 2.2], [0.0, 0.0, 2.2], [1.538, 2.664, 2.2], [3.077, 5.329, 2.2], [0.0, 1.776, 2.831], [1.538, 4.441, 2.831], [-4.615, 4.441, 2.831], [-3.077, 7.105, 2.831], [4.615, 4.441, 2.831], [3.077, 7.105, 2.831], [-1.538, 4.441, 2.831], [0.0, 7.105, 2.831], [-0.001, 1.77, 4.717], [1.538, 4.436, 4.718], [-4.613, 4.441, 4.719], [-3.079, 7.104, 4.716], [4.613, 4.441, 4.718], [3.079, 7.104, 4.717], [-1.539, 4.435, 4.717], [0.0, 7.106, 4.716], [-4.614, 6.217, 5.355], [3.077, 3.55, 5.354], [-3.077, 3.55, 5.354], [-1.542, 6.215, 5.338], [-0.0, 8.887, 5.345], [4.614, 6.215, 5.356], [0.0, 3.541, 5.347], [1.541, 6.214, 5.34], [-1.546, 6.213, 7.213], [1.54, 6.213, 7.217], [-0.0, 8.888, 7.224], [-0.003, 3.529, 7.229], [3.086, 3.546, 7.24], [-4.611, 6.224, 7.24], [4.613, 6.222, 7.243], [-3.084, 3.544, 7.242], [-0.007, 5.313, 7.798], [1.52, 7.985, 7.84], [-1.522, 7.985, 7.849], [3.082, 5.323, 7.868], [-3.083, 5.326, 7.863], [0.003, 0.018, 7.87], [1.548, 2.664, 7.882], [-1.546, 2.659, 7.883], [0.001, 5.312, 9.648], [1.459, 7.983, 9.735], [-1.452, 7.966, 9.743], [3.042, 5.283, 9.762], [-3.043, 5.297, 9.758], [0.02, 0.042, 9.763], [1.577, 2.715, 9.787], [-1.586, 2.703, 9.794], [1.48, 6.176, 10.365], [-1.503, 6.179, 10.404], [-3.162, 3.511, 10.386], [0.002, 3.563, 10.415], [0.012, 8.96, 10.417], [3.163, 3.515, 10.424], [4.59, 6.24, 10.495], [-4.58, 6.25, 10.493], [2.75, 6.922, 12.038], [-0.025, 1.91, 12.075], [4.616, 4.448, 12.015], [-2.903, 7.145, 12.034], [-4.313, 4.436, 12.123], [-0.17, 5.131, 12.2], [0.07, 7.852, 13.174], [-1.903, 3.234, 13.444], [2.263, 4.576, 13.805], [-2.201, 5.481, 14.241], [4.356, 6.111, 14.557], [-4.652, 6.092, 14.469], [0.288, 5.997, 14.993], [-1.938, 8.248, 15.083], [2.12, 8.425, 15.135], [0.176, 3.171, 15.199], [-1.939, 2.221, 16.838], [2.161, 2.148, 16.808], [0.143, 7.64, 16.912], [-1.857, 5.253, 17.019], [2.272, 5.28, 16.854], [0.061, 0.004, 16.832], [4.227, 5.838, 18.772], [-3.979, 5.822, 18.733], [0.192, 5.865, 18.819], [-1.926, 8.188, 18.712], [2.192, 8.205, 18.749], [0.134, 2.873, 18.746], [-1.969, 2.274, 20.621], [2.239, 2.27, 20.603], [0.142, 7.665, 20.645], [-1.916, 5.281, 20.692], [2.198, 5.288, 20.734], [0.141, -0.061, 20.618]]}, "structure_relaxed_in_r2scan": {"lattice_angstrom": [[6.153, 5.329, 0.0], [-6.153, 5.329, 0.0], [-0.002, 2.121, 37.248]], "species": ["Sc", "Sc", "Ga", "Ga", "Sc", "Ga", "Si", "Sc", "Sc", "Ga", "Sc", "Si", "Ga", "Si", "Si", "Si", "Si", "Si", "Si", "Si", "Si", "C", "C", "C", "C", "C", "C", "C", "C", "Si", "Si", "Si", "Si", "Si", "Si", "Si", "Si", "C", "C", "C", "C", "C", "C", "C", "C", "Si", "Si", "Si", "Si", "Si", "Si", "Si", "Si", "C", "C", "C", "C", "C", "C", "C", "C", "Si", "Si", "Si", "Si", "Si", "Si", "Si", "Si", "C", "C", "C", "C", "C", "C", "C", "C", "Si", "Si", "Si", "Si", "Si", "Si", "Si", "Si", "C", "C", "C", "C", "C", "C", "C", "C", "Si", "Si", "Si", "Si", "Si", "Si", "Si", "Si", "C", "C", "C", "C", "C", "C", "C", "C", "Si", "Si", "Si", "Si", "Si", "Si", "Si", "Si", "C", "C", "C", "C", "C", "C", "C", "C", "Si", "Si", "Si", "Si", "Si", "Si", "Si", "Si", "C", "C", "C", "C", "C", "C", "C", "C", "Si", "Si", "Si", "Si", "Si", "Si", "Si", "Si", "C", "C", "C", "C", "C", "C", "C", "C", "Sc", "Sc", "Sc", "Sc", "Sc", "Sc", "Ga", "Si", "Ga", "Ga", "Ga", "Ga", "Ga", "Sc", "Sc", "Sc", "Ga", "Ga", "Ga", "Sc", "Sc", "Sc", "Ga", "Ga", "Ga", "Sc", "Sc", "Sc", "Ga", "Ga", "Ga", "Sc", "Sc", "Sc"], "cartesian_positions_angstrom": [[0.146, 0.832, -14.964], [-1.858, 6.133, -14.775], [-4.034, 3.809, -14.713], [4.358, 3.747, -14.678], [2.181, 6.104, -14.712], [0.135, 3.851, -14.686], [4.195, 5.457, -12.873], [-2.072, 3.056, -12.958], [2.345, 3.208, -12.83], [-3.826, 5.597, -12.774], [0.177, 8.86, -12.642], [0.089, 1.307, -12.464], [0.09, 5.337, -12.548], [4.552, 4.526, -10.47], [-0.011, 7.033, -10.447], [-4.543, 4.51, -10.413], [-3.114, 7.056, -10.422], [3.083, 7.148, -10.462], [1.442, 4.475, -10.411], [-1.496, 4.435, -10.408], [-0.006, 1.761, -10.235], [-0.01, 8.899, -9.953], [3.041, 3.561, -9.871], [-3.064, 3.579, -9.742], [-1.558, 6.216, -9.77], [1.548, 6.237, -9.764], [4.578, 6.226, -9.696], [-4.611, 6.218, -9.651], [-0.01, 3.543, -9.674], [-0.004, 8.893, -7.946], [3.052, 3.556, -7.914], [-3.067, 3.564, -7.864], [-1.55, 6.218, -7.883], [1.539, 6.226, -7.885], [4.592, 6.214, -7.84], [-4.608, 6.212, -7.812], [-0.009, 3.554, -7.822], [-1.544, 8.01, -7.299], [1.526, 8.008, -7.278], [3.058, 5.319, -7.243], [-0.011, 10.647, -7.246], [-3.068, 5.33, -7.215], [-0.005, 5.345, -7.243], [1.541, 2.669, -7.224], [-1.549, 2.661, -7.214], [-3.072, 5.33, -5.339], [-1.541, 8.003, -5.374], [-1.544, 2.664, -5.336], [-0.004, 5.338, -5.352], [1.53, 8.001, -5.367], [-0.006, -0.009, -5.352], [1.541, 2.669, -5.34], [3.067, 5.325, -5.352], [-4.62, 6.216, -4.717], [3.078, 3.554, -4.717], [-3.084, 3.552, -4.714], [-1.539, 6.228, -4.72], [-0.005, 8.878, -4.723], [4.61, 6.213, -4.717], [-0.002, 3.558, -4.715], [1.535, 6.224, -4.723], [-4.615, 6.217, -2.831], [3.077, 3.553, -2.831], [-3.077, 3.553, -2.831], [-1.538, 6.217, -2.831], [0.0, 8.882, -2.831], [4.615, 6.217, -2.831], [0.0, 3.553, -2.831], [1.538, 6.217, -2.831], [0.0, 1.776, -2.204], [1.538, 4.441, -2.204], [-4.615, 4.441, -2.204], [-3.077, 7.105, -2.204], [4.615, 4.441, -2.204], [3.077, 7.105, -2.204], [-1.538, 4.441, -2.204], [0.0, 7.105, -2.204], [0.0, 1.776, -0.317], [1.538, 4.441, -0.317], [-4.615, 4.441, -0.317], [-3.077, 7.105, -0.317], [4.615, 4.441, -0.317], [3.077, 7.105, -0.317], [-1.538, 4.441, -0.317], [0.0, 7.105, -0.317], [-3.077, 5.329, 0.307], [-1.538, 7.993, 0.307], [-1.538, 2.664, 0.307], [0.0, 5.329, 0.307], [1.538, 7.993, 0.307], [0.0, 0.0, 0.307], [1.538, 2.664, 0.307], [3.077, 5.329, 0.307], [-3.077, 5.329, 2.2], [-1.538, 7.993, 2.2], [-1.538, 2.664, 2.2], [0.0, 5.329, 2.2], [1.538, 7.993, 2.2], [0.0, 0.0, 2.2], [1.538, 2.664, 2.2], [3.077, 5.329, 2.2], [0.0, 1.776, 2.831], [1.538, 4.441, 2.831], [-4.615, 4.441, 2.831], [-3.077, 7.105, 2.831], [4.615, 4.441, 2.831], [3.077, 7.105, 2.831], [-1.538, 4.441, 2.831], [0.0, 7.105, 2.831], [-0.001, 1.773, 4.719], [1.537, 4.437, 4.72], [-4.613, 4.443, 4.721], [-3.078, 7.107, 4.718], [4.612, 4.444, 4.72], [3.077, 7.106, 4.72], [-1.538, 4.438, 4.72], [-0.0, 7.108, 4.72], [-4.614, 6.219, 5.35], [3.076, 3.552, 5.35], [-3.076, 3.553, 5.351], [-1.543, 6.217, 5.338], [-0.001, 8.89, 5.342], [4.613, 6.219, 5.352], [-0.001, 3.543, 5.347], [1.541, 6.215, 5.34], [-1.545, 6.216, 7.221], [1.539, 6.215, 7.225], [0.0, 8.893, 7.228], [-0.004, 3.534, 7.237], [3.086, 3.55, 7.243], [-4.612, 6.226, 7.242], [4.611, 6.225, 7.246], [-3.086, 3.549, 7.246], [-0.008, 5.316, 7.806], [1.519, 7.989, 7.835], [-1.521, 7.99, 7.844], [3.082, 5.325, 7.867], [-3.085, 5.33, 7.864], [0.0, 0.025, 7.868], [1.549, 2.666, 7.877], [-1.548, 2.662, 7.883], [-0.003, 5.314, 9.661], [1.473, 7.98, 9.732], [-1.468, 7.969, 9.742], [3.043, 5.289, 9.767], [-3.049, 5.304, 9.766], [0.011, 0.03, 9.768], [1.571, 2.709, 9.783], [-1.582, 2.7, 9.799], [1.485, 6.181, 10.354], [-1.514, 6.188, 10.395], [-3.16, 3.517, 10.379], [0.003, 3.559, 10.41], [0.009, 8.951, 10.399], [3.155, 3.514, 10.407], [4.59, 6.231, 10.491], [-4.589, 6.245, 10.491], [2.758, 6.894, 12.073], [-0.044, 1.905, 12.06], [4.606, 4.413, 12.047], [-2.92, 7.144, 12.054], [-4.348, 4.409, 12.127], [-0.17, 5.157, 12.22], [0.107, 7.84, 13.226], [-1.885, 3.21, 13.431], [2.277, 4.501, 13.774], [-2.18, 5.444, 14.236], [4.374, 6.122, 14.553], [-4.591, 6.144, 14.491], [0.319, 5.974, 14.973], [-1.921, 8.245, 15.104], [2.152, 8.405, 15.148], [0.148, 3.193, 15.266], [-1.933, 2.194, 16.856], [2.169, 2.177, 16.836], [0.178, 7.606, 16.897], [-1.867, 5.273, 17.024], [2.286, 5.244, 16.838], [0.074, 0.019, 16.819], [4.238, 5.818, 18.765], [-4.002, 5.832, 18.736], [0.21, 5.886, 18.809], [-1.889, 8.202, 18.693], [2.201, 8.212, 18.754], [0.127, 2.906, 18.746], [-1.946, 2.236, 20.615], [2.248, 2.25, 20.587], [0.16, 7.672, 20.628], [-1.909, 5.272, 20.673], [2.218, 5.283, 20.742], [0.143, -0.078, 20.628]]}}, {"contact_face": "(111)", "contact_strains_percent": [2.1, -4.9], "area_angstrom2": 57.4, "formula": "C63Ga18Sc21Si63", "electron_barrier_eV": 1.08, "hole_barrier_eV": 1.83, "interface_energy_J_per_m2": 1.34, "rough_electron_barrier_at_the_opposite_face_eV": 0.96, "k_mesh": [6, 4, 1], "largest_force_eV_per_angstrom": 0.08, "relaxation_settled": true, "thickest_mixed_layer_angstrom": 0.0, "contact_atoms": 39, "contact_atoms_over_3.6_angstrom_from_the_semiconductors": 24, "structure_from_the_learned_potential": {"lattice_angstrom": [[4.615, 2.664, 0.0], [-7.692, 7.993, 0.0], [3.177, -0.402, 35.721]], "species": ["Sc", "Sc", "Ga", "Ga", "Ga", "Ga", "Sc", "Sc", "Sc", "Sc", "Ga", "Si", "Si", "Si", "Si", "Si", "Si", "Si", "C", "C", "C", "C", "C", "C", "C", "Si", "Si", "Si", "Si", "Si", "Si", "Si", "C", "C", "C", "C", "C", "C", "C", "Si", "Si", "Si", "Si", "Si", "Si", "Si", "C", "C", "C", "C", "C", "C", "C", "Si", "Si", "Si", "Si", "Si", "Si", "Si", "C", "C", "C", "C", "C", "C", "C", "Si", "Si", "Si", "Si", "Si", "Si", "Si", "C", "C", "C", "C", "C", "C", "C", "Si", "Si", "Si", "Si", "Si", "Si", "Si", "C", "C", "C", "C", "C", "C", "C", "Si", "Si", "Si", "Si", "Si", "Si", "Si", "C", "C", "C", "C", "C", "C", "C", "Si", "Si", "Si", "Si", "Si", "Si", "Si", "C", "C", "C", "C", "C", "C", "C", "Si", "Si", "Si", "Si", "Si", "Si", "Si", "C", "C", "C", "C", "C", "C", "C", "Sc", "Sc", "Sc", "Sc", "Ga", "Sc", "Ga", "Ga", "Ga", "Ga", "Sc", "Sc", "Sc", "Sc", "Ga", "Ga", "Ga", "Ga", "Sc", "Sc", "Sc", "Sc", "Ga", "Ga", "Ga", "Ga", "Sc", "Sc"], "cartesian_positions_angstrom": [[-3.15, 7.84, -15.066], [0.794, 3.957, -15.045], [-5.8, 7.08, -14.786], [-1.789, 3.08, -14.702], [-3.098, 9.43, -12.774], [-3.456, 3.66, -12.836], [1.599, 1.084, -12.654], [-1.591, 5.979, -12.69], [2.965, 3.833, -12.483], [-4.641, 6.191, -12.475], [0.032, 3.588, -12.433], [-3.046, 7.102, -10.459], [-4.588, 9.79, -10.42], [-6.203, 7.117, -10.425], [0.018, 7.047, -10.398], [0.002, 1.843, -10.361], [-1.53, 4.381, -10.356], [1.498, 4.468, -10.318], [-4.627, 6.209, -9.856], [1.542, 0.91, -9.826], [3.081, 3.576, -9.792], [-1.533, 6.179, -9.798], [-3.083, 8.872, -9.773], [-3.075, 3.554, -9.697], [-0.001, 3.564, -9.651], [-4.618, 6.216, -7.917], [-6.15, 8.889, -7.891], [-3.078, 8.879, -7.884], [3.077, 3.564, -7.869], [-1.537, 6.207, -7.878], [-3.078, 3.556, -7.824], [0.0, 3.559, -7.798], [-4.62, 7.988, -7.285], [-1.535, 7.991, -7.283], [-7.687, 7.998, -7.277], [-3.084, 5.343, -7.26], [1.552, 2.66, -7.248], [-1.542, 2.66, -7.222], [-0.006, 5.339, -7.222], [-4.616, 7.99, -5.365], [-3.08, 5.338, -5.352], [-1.536, 7.994, -5.365], [-1.539, 2.66, -5.331], [-0.003, 5.335, -5.332], [0.004, 0.001, -5.36], [1.547, 2.66, -5.344], [1.541, 0.884, -4.728], [-4.619, 6.219, -4.729], [-3.077, 8.88, -4.737], [-3.076, 3.56, -4.719], [-1.543, 6.222, -4.722], [3.082, 3.547, -4.72], [0.004, 3.552, -4.72], [1.538, 0.888, -2.831], [-4.615, 6.217, -2.831], [-3.077, 8.882, -2.831], [-3.077, 3.553, -2.831], [-1.538, 6.217, -2.831], [3.077, 3.553, -2.831], [0.0, 3.553, -2.831], [0.0, 1.776, -2.204], [-6.153, 7.105, -2.204], [-4.615, 9.77, -2.204], [0.0, 7.105, -2.204], [-3.077, 7.105, -2.204], [1.538, 4.441, -2.204], [-1.538, 4.441, -2.204], [0.0, 1.776, -0.317], [-6.153, 7.105, -0.317], [-4.615, 9.77, -0.317], [0.0, 7.105, -0.317], [-3.077, 7.105, -0.317], [1.538, 4.441, -0.317], [-1.538, 4.441, -0.317], [-4.615, 7.993, 0.307], [-3.077, 5.329, 0.307], [-1.538, 7.993, 0.307], [-1.538, 2.664, 0.307], [0.0, 5.329, 0.307], [0.0, 0.0, 0.307], [1.538, 2.664, 0.307], [-4.615, 7.993, 2.2], [-3.077, 5.329, 2.2], [-1.538, 7.993, 2.2], [-1.538, 2.664, 2.2], [0.0, 5.329, 2.2], [0.0, 0.0, 2.2], [1.538, 2.664, 2.2], [0.0, 1.776, 2.831], [-6.153, 7.105, 2.831], [-4.615, 9.77, 2.831], [0.0, 7.105, 2.831], [-3.077, 7.105, 2.831], [1.538, 4.441, 2.831], [-1.538, 4.441, 2.831], [0.0, 1.776, 4.719], [-6.153, 7.105, 4.714], [-4.613, 9.771, 4.717], [0.001, 7.102, 4.715], [-3.077, 7.104, 4.715], [1.536, 4.436, 4.718], [-1.539, 4.435, 4.718], [1.541, 0.888, 5.348], [-4.617, 6.215, 5.344], [-3.076, 8.882, 5.348], [-3.078, 3.544, 5.351], [-1.538, 6.214, 5.34], [3.077, 3.554, 5.352], [-0.002, 3.548, 5.36], [-4.628, 6.211, 7.222], [-1.536, 6.211, 7.216], [-3.076, 8.88, 7.228], [1.551, 0.891, 7.226], [-3.082, 3.533, 7.236], [3.081, 3.565, 7.235], [-0.004, 3.55, 7.248], [-3.081, 5.319, 7.818], [-1.548, 7.982, 7.852], [0.006, 0.014, 7.845], [-0.011, 5.322, 7.877], [-4.613, 7.989, 7.859], [1.554, 2.662, 7.863], [-1.539, 2.664, 7.894], [-3.106, 5.3, 9.672], [-1.564, 7.95, 9.75], [0.04, 0.022, 9.719], [-4.552, 7.944, 9.751], [1.552, 2.692, 9.745], [-0.048, 5.322, 9.787], [-1.549, 2.726, 9.813], [-1.612, 6.184, 10.413], [-4.631, 6.172, 10.377], [-3.053, 8.922, 10.387], [-3.129, 3.555, 10.428], [0.044, 3.542, 10.439], [-6.119, 8.865, 10.449], [3.088, 3.586, 10.477], [-4.577, 9.745, 11.904], [-0.021, 1.762, 12.085], [-6.083, 6.929, 12.044], [-3.552, 5.119, 12.195], [-1.277, 6.464, 12.56], [1.326, 4.577, 12.172], [-1.379, 3.766, 13.387], [-3.591, 7.638, 13.456], [-7.686, 7.576, 14.301], [-3.76, 3.69, 14.637], [-1.956, 5.76, 15.176], [1.944, 1.466, 14.907], [-1.497, 1.873, 15.41], [-5.249, 6.124, 15.361], [-3.265, 8.084, 15.853], [0.414, 3.914, 15.349], [-5.124, 8.4, 17.434], [-1.248, 4.325, 17.39], [-3.902, 3.563, 17.484], [-7.731, 7.63, 17.514], [1.181, 2.823, 18.075], [-2.63, 6.771, 18.19], [-5.268, 6.024, 18.269], [-1.444, 2.02, 18.238], [-2.372, 9.13, 20.162], [1.515, 5.077, 20.131], [-1.108, 4.305, 20.275], [-4.958, 8.284, 20.239]]}, "structure_relaxed_in_r2scan": {"lattice_angstrom": [[4.615, 2.664, 0.0], [-7.692, 7.993, 0.0], [3.279, -0.363, 35.807]], "species": ["Sc", "Sc", "Ga", "Ga", "Ga", "Ga", "Sc", "Sc", "Sc", "Sc", "Ga", "Si", "Si", "Si", "Si", "Si", "Si", "Si", "C", "C", "C", "C", "C", "C", "C", "Si", "Si", "Si", "Si", "Si", "Si", "Si", "C", "C", "C", "C", "C", "C", "C", "Si", "Si", "Si", "Si", "Si", "Si", "Si", "C", "C", "C", "C", "C", "C", "C", "Si", "Si", "Si", "Si", "Si", "Si", "Si", "C", "C", "C", "C", "C", "C", "C", "Si", "Si", "Si", "Si", "Si", "Si", "Si", "C", "C", "C", "C", "C", "C", "C", "Si", "Si", "Si", "Si", "Si", "Si", "Si", "C", "C", "C", "C", "C", "C", "C", "Si", "Si", "Si", "Si", "Si", "Si", "Si", "C", "C", "C", "C", "C", "C", "C", "Si", "Si", "Si", "Si", "Si", "Si", "Si", "C", "C", "C", "C", "C", "C", "C", "Si", "Si", "Si", "Si", "Si", "Si", "Si", "C", "C", "C", "C", "C", "C", "C", "Sc", "Sc", "Sc", "Sc", "Ga", "Sc", "Ga", "Ga", "Ga", "Ga", "Sc", "Sc", "Sc", "Sc", "Ga", "Ga", "Ga", "Ga", "Sc", "Sc", "Sc", "Sc", "Ga", "Ga", "Ga", "Ga", "Sc", "Sc"], "cartesian_positions_angstrom": [[-3.264, 7.834, -15.174], [0.709, 3.982, -15.119], [-5.91, 7.083, -14.838], [-1.869, 3.128, -14.772], [-3.147, 9.546, -12.932], [-3.66, 3.739, -13.051], [1.616, 1.224, -12.828], [-1.68, 5.811, -12.823], [2.998, 4.056, -12.457], [-4.682, 6.24, -12.503], [0.237, 3.767, -12.446], [-3.024, 7.068, -10.484], [-4.588, 9.79, -10.449], [-6.209, 7.137, -10.44], [0.018, 7.045, -10.431], [0.049, 1.829, -10.35], [-1.512, 4.368, -10.38], [1.487, 4.437, -10.284], [-4.629, 6.209, -9.862], [1.562, 0.903, -9.774], [3.1, 3.57, -9.778], [-1.518, 6.172, -9.77], [-3.079, 8.862, -9.792], [-3.074, 3.546, -9.712], [-0.001, 3.541, -9.612], [-4.619, 6.21, -7.934], [-6.139, 8.883, -7.875], [-3.074, 8.871, -7.904], [3.087, 3.558, -7.869], [-1.531, 6.201, -7.879], [-3.078, 3.552, -7.839], [0.001, 3.549, -7.782], [-4.61, 7.98, -7.273], [-1.533, 7.987, -7.276], [-7.682, 7.988, -7.264], [-3.083, 5.336, -7.257], [1.559, 2.657, -7.228], [-1.544, 2.656, -7.209], [-0.0, 5.333, -7.209], [-4.611, 7.986, -5.368], [-3.08, 5.334, -5.358], [-1.534, 7.993, -5.369], [-1.541, 2.657, -5.331], [-0.002, 5.333, -5.332], [0.005, -0.005, -5.36], [1.551, 2.657, -5.34], [1.543, 0.88, -4.722], [-4.616, 6.216, -4.724], [-3.075, 8.877, -4.73], [-3.076, 3.557, -4.711], [-1.542, 6.22, -4.719], [3.084, 3.546, -4.71], [0.005, 3.549, -4.713], [1.538, 0.888, -2.831], [-4.615, 6.217, -2.831], [-3.077, 8.882, -2.831], [-3.077, 3.553, -2.831], [-1.538, 6.217, -2.831], [3.077, 3.553, -2.831], [0.0, 3.553, -2.831], [0.0, 1.776, -2.204], [-6.153, 7.105, -2.204], [-4.615, 9.77, -2.204], [0.0, 7.105, -2.204], [-3.077, 7.105, -2.204], [1.538, 4.441, -2.204], [-1.538, 4.441, -2.204], [0.0, 1.776, -0.317], [-6.153, 7.105, -0.317], [-4.615, 9.77, -0.317], [0.0, 7.105, -0.317], [-3.077, 7.105, -0.317], [1.538, 4.441, -0.317], [-1.538, 4.441, -0.317], [-4.615, 7.993, 0.307], [-3.077, 5.329, 0.307], [-1.538, 7.993, 0.307], [-1.538, 2.664, 0.307], [0.0, 5.329, 0.307], [0.0, 0.0, 0.307], [1.538, 2.664, 0.307], [-4.615, 7.993, 2.2], [-3.077, 5.329, 2.2], [-1.538, 7.993, 2.2], [-1.538, 2.664, 2.2], [0.0, 5.329, 2.2], [0.0, 0.0, 2.2], [1.538, 2.664, 2.2], [0.0, 1.776, 2.831], [-6.153, 7.105, 2.831], [-4.615, 9.77, 2.831], [0.0, 7.105, 2.831], [-3.077, 7.105, 2.831], [1.538, 4.441, 2.831], [-1.538, 4.441, 2.831], [-0.0, 1.774, 4.722], [-6.155, 7.104, 4.718], [-4.615, 9.771, 4.721], [0.001, 7.101, 4.718], [-3.077, 7.104, 4.719], [1.536, 4.435, 4.722], [-1.538, 4.433, 4.722], [1.54, 0.887, 5.345], [-4.617, 6.215, 5.339], [-3.078, 8.882, 5.345], [-3.078, 3.543, 5.348], [-1.538, 6.211, 5.337], [3.076, 3.554, 5.351], [-0.0, 3.546, 5.357], [-4.627, 6.208, 7.225], [-1.538, 6.206, 7.221], [-3.078, 8.88, 7.236], [1.546, 0.888, 7.234], [-3.081, 3.531, 7.24], [3.082, 3.561, 7.244], [-0.003, 3.544, 7.255], [-3.084, 5.314, 7.818], [-1.548, 7.978, 7.839], [0.005, 0.012, 7.853], [-0.009, 5.317, 7.868], [-4.616, 7.986, 7.853], [1.556, 2.657, 7.864], [-1.54, 2.662, 7.894], [-3.108, 5.295, 9.681], [-1.565, 7.946, 9.739], [0.033, 0.013, 9.744], [-4.566, 7.942, 9.748], [1.551, 2.684, 9.755], [-0.043, 5.315, 9.783], [-1.55, 2.708, 9.819], [-1.605, 6.18, 10.389], [-4.638, 6.171, 10.365], [-3.064, 8.905, 10.362], [-3.125, 3.549, 10.429], [0.041, 3.53, 10.427], [-6.119, 8.863, 10.444], [3.081, 3.575, 10.466], [-4.559, 9.74, 11.909], [-0.005, 1.726, 12.123], [-6.114, 6.906, 12.056], [-3.502, 5.189, 12.226], [-1.209, 6.486, 12.493], [1.281, 4.589, 12.205], [-1.354, 3.782, 13.389], [-3.627, 7.66, 13.502], [-7.644, 7.624, 14.343], [-3.696, 3.759, 14.694], [-1.888, 5.831, 15.111], [1.987, 1.533, 14.964], [-1.48, 1.908, 15.43], [-5.188, 6.192, 15.43], [-3.214, 8.122, 15.885], [0.451, 3.955, 15.352], [-5.087, 8.446, 17.47], [-1.269, 4.347, 17.331], [-3.938, 3.604, 17.534], [-7.709, 7.709, 17.493], [1.172, 2.839, 18.089], [-2.661, 6.764, 18.206], [-5.332, 6.07, 18.279], [-1.444, 2.044, 18.235], [-2.45, 9.135, 20.086], [1.475, 5.121, 20.078], [-1.164, 4.386, 20.189], [-5.025, 8.29, 20.303]]}}, {"contact_face": "(111)", "contact_strains_percent": [0.3, -3.1], "area_angstrom2": 57.4, "formula": "C63Ga18Sc20Si64", "electron_barrier_eV": 1.05, "hole_barrier_eV": 1.86, "interface_energy_J_per_m2": 1.41, "rough_electron_barrier_at_the_opposite_face_eV": 0.88, "k_mesh": [6, 4, 1], "largest_force_eV_per_angstrom": 0.075, "relaxation_settled": true, "thickest_mixed_layer_angstrom": 0.1, "contact_atoms": 38, "contact_atoms_over_3.6_angstrom_from_the_semiconductors": 23, "structure_from_the_learned_potential": {"lattice_angstrom": [[4.615, 2.664, 0.0], [-7.692, 7.993, 0.0], [3.474, -0.683, 35.71]], "species": ["Sc", "Sc", "Ga", "Ga", "Ga", "Sc", "Ga", "Sc", "Sc", "Sc", "Si", "Ga", "Si", "Si", "Si", "Si", "Si", "Si", "Si", "C", "C", "C", "C", "C", "C", "C", "Si", "Si", "Si", "Si", "Si", "Si", "Si", "C", "C", "C", "C", "C", "C", "C", "Si", "Si", "Si", "Si", "Si", "Si", "Si", "C", "C", "C", "C", "C", "C", "C", "Si", "Si", "Si", "Si", "Si", "Si", "Si", "C", "C", "C", "C", "C", "C", "C", "Si", "Si", "Si", "Si", "Si", "Si", "Si", "C", "C", "C", "C", "C", "C", "C", "Si", "Si", "Si", "Si", "Si", "Si", "Si", "C", "C", "C", "C", "C", "C", "C", "Si", "Si", "Si", "Si", "Si", "Si", "Si", "C", "C", "C", "C", "C", "C", "C", "Si", "Si", "Si", "Si", "Si", "Si", "Si", "C", "C", "C", "C", "C", "C", "C", "Si", "Si", "Si", "Si", "Si", "Si", "Si", "C", "C", "C", "C", "C", "C", "C", "Sc", "Sc", "Sc", "Sc", "Ga", "Ga", "Ga", "Ga", "Ga", "Sc", "Sc", "Sc", "Sc", "Ga", "Ga", "Ga", "Ga", "Sc", "Sc", "Sc", "Sc", "Ga", "Ga", "Ga", "Ga", "Sc", "Sc"], "cartesian_positions_angstrom": [[-1.693, 5.526, -15.26], [-0.198, 0.196, -15.159], [-3.022, 8.034, -15.07], [-1.526, 2.697, -15.068], [2.276, 3.849, -13.164], [-5.229, 8.944, -13.08], [-3.69, 6.523, -12.998], [-3.522, 3.7, -12.983], [-1.676, 8.364, -12.726], [-0.232, 3.148, -12.643], [-1.417, 5.509, -12.631], [-0.142, 0.172, -12.4], [1.589, 4.416, -10.512], [-0.087, 7.14, -10.436], [-1.572, 4.503, -10.416], [-3.093, 7.107, -10.369], [-4.545, 9.793, -10.357], [-6.143, 7.155, -10.354], [0.028, 1.674, -10.347], [-0.003, 3.537, -9.919], [-3.117, 3.555, -9.901], [-4.624, 6.227, -9.746], [-3.044, 8.879, -9.721], [-1.563, 6.233, -9.706], [3.065, 3.56, -9.716], [-6.095, 8.905, -9.706], [-3.092, 3.554, -7.926], [0.001, 3.548, -7.93], [-4.617, 6.221, -7.847], [-1.549, 6.223, -7.84], [3.069, 3.558, -7.848], [-3.063, 8.877, -7.836], [-6.131, 8.888, -7.829], [0.004, 5.317, -7.292], [-1.544, 2.684, -7.294], [-3.083, 5.314, -7.26], [1.524, 2.677, -7.251], [0.003, 0.007, -7.246], [-4.603, 7.992, -7.223], [-1.53, 7.994, -7.222], [-4.609, 7.993, -5.334], [-3.078, 5.321, -5.353], [-1.534, 7.995, -5.335], [-1.538, 2.675, -5.368], [0.005, 5.324, -5.366], [0.002, 0.003, -5.345], [1.532, 2.672, -5.349], [1.54, 0.893, -4.72], [-4.609, 6.215, -4.715], [-3.073, 8.885, -4.714], [-3.078, 3.548, -4.73], [-1.536, 6.211, -4.73], [3.075, 3.561, -4.732], [-0.004, 3.555, -4.728], [1.538, 0.888, -2.831], [-4.615, 6.217, -2.831], [-3.077, 8.882, -2.831], [-3.077, 3.553, -2.831], [-1.538, 6.217, -2.831], [3.077, 3.553, -2.831], [0.0, 3.553, -2.831], [0.0, 1.776, -2.204], [-6.153, 7.105, -2.204], [-4.615, 9.77, -2.204], [0.0, 7.105, -2.204], [-3.077, 7.105, -2.204], [1.538, 4.441, -2.204], [-1.538, 4.441, -2.204], [0.0, 1.776, -0.317], [-6.153, 7.105, -0.317], [-4.615, 9.77, -0.317], [0.0, 7.105, -0.317], [-3.077, 7.105, -0.317], [1.538, 4.441, -0.317], [-1.538, 4.441, -0.317], [-4.615, 7.993, 0.307], [-3.077, 5.329, 0.307], [-1.538, 7.993, 0.307], [-1.538, 2.664, 0.307], [0.0, 5.329, 0.307], [0.0, 0.0, 0.307], [1.538, 2.664, 0.307], [-4.615, 7.993, 2.2], [-3.077, 5.329, 2.2], [-1.538, 7.993, 2.2], [-1.538, 2.664, 2.2], [0.0, 5.329, 2.2], [0.0, 0.0, 2.2], [1.538, 2.664, 2.2], [0.0, 1.776, 2.831], [-6.153, 7.105, 2.831], [-4.615, 9.77, 2.831], [0.0, 7.105, 2.831], [-3.077, 7.105, 2.831], [1.538, 4.441, 2.831], [-1.538, 4.441, 2.831], [-0.002, 1.777, 4.714], [-6.15, 7.103, 4.714], [-4.614, 9.769, 4.713], [-0.002, 7.098, 4.72], [-3.075, 7.099, 4.719], [1.537, 4.441, 4.72], [-1.54, 4.439, 4.721], [1.537, 0.888, 5.338], [-4.614, 6.207, 5.35], [-3.072, 8.879, 5.336], [-3.078, 3.554, 5.356], [-1.541, 6.212, 5.362], [3.077, 3.552, 5.343], [-0.002, 3.554, 5.35], [-3.068, 8.881, 7.211], [1.526, 0.89, 7.217], [3.076, 3.547, 7.224], [-4.614, 6.196, 7.233], [-0.001, 3.554, 7.235], [-3.077, 3.556, 7.243], [-1.539, 6.21, 7.254], [-4.614, 7.987, 7.804], [-1.542, 2.662, 7.852], [1.536, 2.664, 7.849], [-3.079, 10.647, 7.851], [-1.544, 7.987, 7.871], [0.007, 5.328, 7.878], [-3.075, 5.327, 7.909], [-4.641, 7.983, 9.651], [-1.529, 2.649, 9.738], [1.561, 2.672, 9.74], [-3.069, 10.618, 9.752], [-1.572, 7.996, 9.77], [0.05, 5.333, 9.772], [-3.096, 5.395, 9.83], [-6.15, 8.871, 10.363], [3.113, 3.558, 10.372], [-0.005, 3.526, 10.405], [-3.127, 8.848, 10.422], [-4.66, 6.25, 10.442], [-3.039, 3.566, 10.458], [-1.496, 6.229, 10.468], [-1.418, 4.489, 11.978], [0.323, 1.82, 12.119], [-4.832, 7.983, 12.173], [-0.517, 7.495, 12.295], [2.704, 3.079, 12.352], [-2.627, 9.443, 12.531], [1.188, 5.42, 12.582], [-3.144, 7.458, 14.214], [-1.499, 2.333, 14.212], [3.276, 2.069, 14.716], [-2.936, 4.707, 14.785], [0.453, 4.196, 15.038], [-5.739, 6.822, 15.114], [0.709, 1.375, 15.21], [-0.946, 6.671, 15.146], [-3.179, 10.478, 17.094], [-1.648, 5.166, 17.12], [-2.98, 7.661, 17.204], [-1.435, 2.338, 17.138], [1.836, 1.867, 17.829], [-4.333, 4.515, 17.822], [-5.587, 7.032, 17.969], [0.568, 4.375, 17.916], [-1.79, 8.154, 19.8], [-0.239, 2.852, 19.764], [-1.503, 5.362, 19.965], [-3.086, 10.668, 19.941]]}, "structure_relaxed_in_r2scan": {"lattice_angstrom": [[4.615, 2.664, 0.0], [-7.692, 7.993, 0.0], [3.536, -0.787, 35.669]], "species": ["Sc", "Sc", "Ga", "Ga", "Ga", "Sc", "Ga", "Sc", "Sc", "Sc", "Si", "Ga", "Si", "Si", "Si", "Si", "Si", "Si", "Si", "C", "C", "C", "C", "C", "C", "C", "Si", "Si", "Si", "Si", "Si", "Si", "Si", "C", "C", "C", "C", "C", "C", "C", "Si", "Si", "Si", "Si", "Si", "Si", "Si", "C", "C", "C", "C", "C", "C", "C", "Si", "Si", "Si", "Si", "Si", "Si", "Si", "C", "C", "C", "C", "C", "C", "C", "Si", "Si", "Si", "Si", "Si", "Si", "Si", "C", "C", "C", "C", "C", "C", "C", "Si", "Si", "Si", "Si", "Si", "Si", "Si", "C", "C", "C", "C", "C", "C", "C", "Si", "Si", "Si", "Si", "Si", "Si", "Si", "C", "C", "C", "C", "C", "C", "C", "Si", "Si", "Si", "Si", "Si", "Si", "Si", "C", "C", "C", "C", "C", "C", "C", "Si", "Si", "Si", "Si", "Si", "Si", "Si", "C", "C", "C", "C", "C", "C", "C", "Sc", "Sc", "Sc", "Sc", "Ga", "Ga", "Ga", "Ga", "Ga", "Sc", "Sc", "Sc", "Sc", "Ga", "Ga", "Ga", "Ga", "Sc", "Sc", "Sc", "Sc", "Ga", "Ga", "Ga", "Ga", "Sc", "Sc"], "cartesian_positions_angstrom": [[-1.752, 5.577, -15.252], [-0.21, 0.244, -15.209], [-3.095, 8.067, -15.04], [-1.574, 2.734, -15.029], [2.226, 3.876, -13.118], [-5.277, 8.992, -13.1], [-3.794, 6.5, -13.029], [-3.643, 3.723, -13.06], [-1.83, 8.425, -12.661], [-0.27, 3.206, -12.598], [-1.514, 5.531, -12.651], [-0.173, 0.277, -12.503], [1.596, 4.426, -10.514], [-0.064, 7.14, -10.452], [-1.58, 4.499, -10.406], [-3.089, 7.095, -10.358], [-4.556, 9.777, -10.405], [-6.1, 7.156, -10.374], [0.03, 1.668, -10.359], [-0.002, 3.536, -9.92], [-3.103, 3.548, -9.85], [-4.6, 6.222, -9.716], [-3.036, 8.879, -9.744], [-1.55, 6.23, -9.702], [3.072, 3.544, -9.724], [-6.102, 8.896, -9.7], [-3.086, 3.546, -7.914], [0.003, 3.541, -7.929], [-4.603, 6.215, -7.843], [-1.54, 6.217, -7.84], [3.074, 3.546, -7.862], [-3.053, 8.873, -7.855], [-6.126, 8.881, -7.837], [0.008, 5.311, -7.277], [-1.537, 2.67, -7.283], [-3.072, 5.31, -7.242], [1.53, 2.669, -7.249], [0.01, -0.002, -7.243], [-4.594, 7.991, -7.221], [-1.524, 7.989, -7.22], [-4.606, 7.992, -5.337], [-3.074, 5.318, -5.349], [-1.532, 7.992, -5.337], [-1.535, 2.669, -5.368], [0.007, 5.319, -5.363], [0.004, -0.002, -5.348], [1.533, 2.668, -5.352], [1.542, 0.89, -4.72], [-4.608, 6.214, -4.713], [-3.07, 8.882, -4.711], [-3.075, 3.545, -4.726], [-1.532, 6.21, -4.725], [3.077, 3.556, -4.73], [-0.002, 3.551, -4.724], [1.538, 0.888, -2.831], [-4.615, 6.217, -2.831], [-3.077, 8.882, -2.831], [-3.077, 3.553, -2.831], [-1.538, 6.217, -2.831], [3.077, 3.553, -2.831], [0.0, 3.553, -2.831], [0.0, 1.776, -2.204], [-6.153, 7.105, -2.204], [-4.615, 9.77, -2.204], [0.0, 7.105, -2.204], [-3.077, 7.105, -2.204], [1.538, 4.441, -2.204], [-1.538, 4.441, -2.204], [0.0, 1.776, -0.317], [-6.153, 7.105, -0.317], [-4.615, 9.77, -0.317], [0.0, 7.105, -0.317], [-3.077, 7.105, -0.317], [1.538, 4.441, -0.317], [-1.538, 4.441, -0.317], [-4.615, 7.993, 0.307], [-3.077, 5.329, 0.307], [-1.538, 7.993, 0.307], [-1.538, 2.664, 0.307], [0.0, 5.329, 0.307], [0.0, 0.0, 0.307], [1.538, 2.664, 0.307], [-4.615, 7.993, 2.2], [-3.077, 5.329, 2.2], [-1.538, 7.993, 2.2], [-1.538, 2.664, 2.2], [0.0, 5.329, 2.2], [0.0, 0.0, 2.2], [1.538, 2.664, 2.2], [0.0, 1.776, 2.831], [-6.153, 7.105, 2.831], [-4.615, 9.77, 2.831], [0.0, 7.105, 2.831], [-3.077, 7.105, 2.831], [1.538, 4.441, 2.831], [-1.538, 4.441, 2.831], [-0.003, 1.781, 4.716], [-6.152, 7.107, 4.716], [-4.616, 9.772, 4.715], [-0.003, 7.104, 4.722], [-3.076, 7.103, 4.72], [1.536, 4.445, 4.721], [-1.541, 4.443, 4.723], [1.535, 0.892, 5.339], [-4.614, 6.213, 5.35], [-3.075, 8.883, 5.336], [-3.081, 3.558, 5.355], [-1.541, 6.216, 5.36], [3.075, 3.555, 5.342], [-0.003, 3.558, 5.35], [-3.071, 8.889, 7.216], [1.524, 0.896, 7.222], [3.073, 3.556, 7.227], [-4.615, 6.208, 7.239], [-0.006, 3.561, 7.241], [-3.079, 3.561, 7.248], [-1.54, 6.219, 7.258], [-4.616, 7.999, 7.811], [-1.548, 2.666, 7.852], [1.533, 2.672, 7.849], [-3.082, 10.656, 7.848], [-1.545, 7.998, 7.87], [0.004, 5.335, 7.88], [-3.076, 5.334, 7.902], [-4.633, 8.001, 9.662], [-1.535, 2.666, 9.745], [1.558, 2.686, 9.743], [-3.074, 10.636, 9.754], [-1.574, 8.015, 9.775], [0.041, 5.345, 9.781], [-3.096, 5.408, 9.827], [-6.155, 8.885, 10.364], [3.1, 3.57, 10.373], [-0.022, 3.537, 10.403], [-3.119, 8.875, 10.422], [-4.654, 6.27, 10.431], [-3.049, 3.574, 10.462], [-1.498, 6.247, 10.462], [-1.449, 4.568, 11.989], [0.321, 1.871, 12.097], [-4.855, 8.052, 12.182], [-0.451, 7.561, 12.291], [2.697, 3.122, 12.368], [-2.611, 9.446, 12.543], [1.186, 5.442, 12.562], [-3.128, 7.422, 14.157], [-1.464, 2.342, 14.19], [3.298, 2.05, 14.717], [-2.932, 4.657, 14.774], [0.472, 4.213, 15.023], [-5.72, 6.822, 15.106], [0.74, 1.375, 15.2], [-0.947, 6.668, 15.137], [-3.168, 10.469, 17.078], [-1.641, 5.139, 17.088], [-2.988, 7.643, 17.152], [-1.454, 2.309, 17.119], [1.871, 1.811, 17.822], [-4.32, 4.464, 17.808], [-5.578, 6.994, 17.944], [0.576, 4.331, 17.893], [-1.771, 8.074, 19.728], [-0.223, 2.756, 19.694], [-1.496, 5.258, 19.947], [-3.075, 10.592, 19.953]]}}], "notes_on_the_results": {"notes": ["the search could add or remove atoms at the chemical potentials given, as if from a reservoir, and the interface energy includes what that gained; had the two crystals been their only source, with pure elements left over, the same cells would give 1.68 J/m², or less if those elements reacted in turn"]}, "run_times": ["structure search with the learned potential PET-MAD, 4 runs (125 to 191 atoms): 885 to 1,164 s each on 16 vCPUs (AMD EPYC).", "r²SCAN relaxation in our DFT code, 4 runs (125 to 191 atoms): 255 to 583 s each on 16 vCPUs (AMD EPYC, Intel Xeon).", "r²SCAN single point in our DFT code (125 atoms): 559 s on 16 vCPUs (Intel Xeon).", "r²SCAN single point in our DFT code, 3 runs (165 to 191 atoms): 200 to 335 s each on 16 vCPUs (Intel Xeon)."]}